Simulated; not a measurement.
{"property": "capture of carriers at a defect's level", "host": "β-Si₃N₄", "formula": "Si3N4", "space_group": "P6_3/m", "defect": "an interstitial Si", "symbol": "Si_i", "level": "(-2/-3)", "series": ["Capture at the levels of Si_i in β-Si₃N₄", "Capture at the (-2/-3) level of Si_i in β-Si₃N₄, alone and with a neighbouring defect", "Capture at the (-2/-3) level of interstitials in β-Si₃N₄", "Capture at the (-2/-3) level of interstitial Si, in several hosts"], "method": "Every value is calculated by DFT, and not measured, in our plane-wave PAW DFT code. Each is under its method's name: the screened hybrid HSE06; DD-r²SCAN, which is r²SCAN with a share of 1/ε∞ = 0.248 of unscreened exact exchange; the middle-range hybrid HISS; or plain r²SCAN, whose gap is too narrow. The cell has 168 sites, on r²SCAN's lattice, with one mean-value k-point and smooth cutoffs centred on 480 eV (HSE06 and HISS) and 510 eV (DD-r²SCAN and r²SCAN). Each charge's start came from a search of many sites, shapes and spins in r²SCAN and HSE06. HSE06 relaxed those starts. To find two states that a downhill path joins, one charge's structure is then given the other charge and relaxed. Each method relaxed both states at those spins, and followed each along the line through the minima, with closed shells kept unpolarised. Lower electronic states were searched for at both minima's structures, and not at the other points. The points take a looser SCF tolerance than the default, which moved a test's energy by under 0.2 meV. Where the carrier leaves its orbital on the defect, the difference of the two curves is extended as a straight line. Levels have Kumagai and Oba's correction (Phys. Rev. B 89, 195205), and count from that method's own band edges. The ions beyond the cell are added, as a second vibration that a point charge displaces, to the relaxation energies, Huang–Rhys factors, light, barriers and cross-sections. Cross-sections follow Alkauskas, Yan and Van de Walle (Phys. Rev. B 90, 075202), on each method's anharmonic curves. All take HSE06's electron–phonon coupling with the bands within 26 meV of the edge, uncorrected for the cell's charge, and a point charge's Sommerfeld factor at HSE06's harmonic mean mass. That analysis is by our own code. There is no spin–orbit coupling, dispersion term, vibrational entropy or narrowing of the gap by vibrations.", "lab_check": {"result": "This kind missed most of the marks that were set before it was compared with measurements. Only its levels passed. The figures are HSE06's, mostly for Si, Ge and GaN, and no gate oxide or silicon nitride was checked.", "levels": "Passed in HSE06 and DD-r²SCAN, and missed in the other two. 55 of 57 were found, and missed by 0.13 eV on average (10% of the gap), and by up to 0.67. DD-r²SCAN's missed by 0.13, HISS's by 0.18 and r²SCAN's by 0.28. Differences within a host missed by 0.14 eV, which is 90% of their mean size, though those over 0.2 eV had the right sign in 93% of pairs. The only three in oxides (Ga₂O₃ and ZnO) were all about 0.4 eV too shallow (34 to 71% of their depth). HSE06's gaps of GaN and AlN are 8% too narrow, and the other hybrids' 5 to 16% too wide. Oxides' gaps may be further off.", "relaxation_energies": "Missed. 20 were too large by 0.17 eV on average (53% of the measured mean), as an offset and not a factor, and the other hybrids' were larger still. In GaN about 0.07 eV of that comes from how the measured ones are defined. Changes within a host were good to 28%, and those over 0.1 eV had the right sign in 96% of pairs. Ten phonon energies were 37% too low, largely as they leave out the ions beyond the cell.", "light": "Missed. All 16 energies were too low, by 0.45 eV on average (17%; DD-r²SCAN's missed by 12% and HISS's by 11%) and by up to 1.3 in ZnO, though changes over 0.2 eV within a host all had the right sign. Ten widths in GaN were within 11% on average, but their order was unreliable.", "cross_sections": "Missed badly. 30 of 44 got a value. The 16 that release under three times their relaxation energy were off by a median factor of 10, and by up to 10⁵. The other 14 were off by a median factor of about 6,000, and by up to 10¹⁰ or more, nearly all too low, as were all 7 at attractive centres.", "barriers": "Missed. The cross-sections' own had a value for only 11, which missed by 0.02 eV on average, or as much as their size. Of the 16 classical barriers on the curves, 8 were under 0.1 eV, and the rest were 0.12 to 2.3 eV. So a high barrier or a small cross-section here doesn't show that the real capture is slow."}, "known_error": "A random sample, of 69 levels of 25 defects, was repeated in HSE06 in a cell about twice as large, at one k-point. In gaps over 2 eV the levels moved by 0.3% of the gap on average, the relaxation energies by 1.5% of their mean and the barriers by 5% of theirs. In narrower gaps those were 1.3%, 7% and 27%, the last mostly in a few cases. Cross-sections typically moved under twofold, but at worst by over 10⁵ (in Ge). By the later, fuller set of those repeats, about one in nine distances between the minima, and one in seven Huang–Rhys factors, moved by 10% or more. Searching 26 crossings in all coordinates changed their barriers by about 20% of their mean, and lowered 5 by over 0.1 eV. In a small cell, VASP's HSE06 repeated 172 sums of the two relaxation energies to 0.3% of their mean in the wider gaps, and to 0.5% in the narrower. In one more it ended in another electronic state, and was 55% higher. A barrier that rests on an extended curve is rough. Searching 47 defects again, with three times the random moves, found a state that was over 0.1 eV lower at 5 of their 154 stable charges (3%), all in oxides.", "definitions": "Q is the mass-weighted distance along the straight line from the higher charge's minimum (x = 0) to the lower's (x = 1). A charge's relaxation energy is its energy at the other's structure above its own minimum. Its phonon energy is from the cell's curvature along Q about that minimum, and its Huang–Rhys factor counts the phonons in its relaxation. A barrier on the curves is the least classical energy at which the two states meet, with the carrier at its band's edge. Tunnelling or a crossing off the line can make a real activation energy far lower, and a repulsive centre's field adds to it. Marcus's is (released − λ)²/4λ, for the mean relaxation energy λ, where the two are within twofold. A capture is inverted if it releases more than the final charge's relaxation energy. Light's energies are vertical ones, between the level and that band's edge. They're given where they lie in the gap and both charges keep the carrier on the defect, and don't show that it glows. A width is at half height, for a Gaussian. It takes one vibration along the line for all those in the cell, and so is narrower than they would give wherever soft and stiff ones both take part. A cross-section is for direct capture by many phonons alone, into one final structure, and is the coefficient over √(3kT/m), with the density-of-states mass. It leaves out capture through excited or hydrogen-like states, other vibrations, Auger capture and light, so a real one can be far larger. The carrier is taken to be in its band, though many oxides trap holes by themselves. A host's atom between the sites, with an empty site beside it, has sometimes just swung aside by about 1 Å, with its bonds whole. A small v is a vacancy.", "notes_with_values_in_HSE06_unless_they_name_another_method": ["Some of these results are doubtful; see the notes after them."], "band_gap_eV": {"HSE06": 5.77, "DD-r²SCAN": 6.95, "HISS": 6.62, "r²SCAN": 4.99}, "level_above_valence_band_eV": {"HSE06": 4.92, "DD-r²SCAN": 5.53, "HISS": 5.55, "r²SCAN": 4.25}, "distance_between_the_minima_u½Å": {"HSE06": 5.74, "DD-r²SCAN": 5.79, "HISS": 5.84, "r²SCAN": 5.65}, "longest_move_of_an_atom_Å": {"HSE06": 0.53, "DD-r²SCAN": 0.55, "HISS": 0.56, "r²SCAN": 0.54}, "part_of_each_relaxation_energy_from_ions_beyond_the_cell_eV": 0.21, "states": [{"charge": -2, "net_spin_μB": 0, "structure_in_HSE06": "One Si lies between the sites, with 2 N at 2.15 to 2.70 Å and 3 Si at 2.30 to 2.58 Å.", "relaxation_energy_eV": {"HSE06": 1.4, "DD-r²SCAN": 1.48, "HISS": 1.45, "r²SCAN": 1.38}, "phonon_energy_meV": {"r²SCAN": 38}, "Huang_Rhys_factor": {"r²SCAN": 33.0}}, {"charge": -3, "net_spin_μB": 1, "structure_in_HSE06": "One Si lies between the sites, with 3 Si at 2.34 Å and 9 N at 2.73 to 3.01 Å. Only an atom's twelve nearest neighbours are counted, and others may be as near as the last.", "relaxation_is_a_rough_one_from_an_extended_curve_in": "r²SCAN", "relaxation_energy_eV": {"HSE06": 1.8, "DD-r²SCAN": 1.94, "HISS": 2.04, "r²SCAN": 0.49}, "phonon_energy_meV": {"r²SCAN": 44}, "Huang_Rhys_factor": {"r²SCAN": 8.1}}], "electron_capture": {"reaction": "Si_i(-2) + e⁻ → Si_i(-3)", "centre": "repulsive", "energy_released_eV": {"HSE06": 0.84, "DD-r²SCAN": 1.42, "HISS": 1.08, "r²SCAN": 0.74}, "barrier_rests_on_an_extended_curve_in": "r²SCAN", "barrier_on_the_curves_eV": {"r²SCAN": 0.05}, "Marcus's_barrier_eV": {"HSE06": 0.09, "DD-r²SCAN": 0.01, "HISS": 0.06}, "absorbed_light_that_frees_the_carrier_eV": {"HSE06": 2.24, "DD-r²SCAN": 2.9, "HISS": 2.53, "r²SCAN": 2.12}}, "hole_capture": {"reaction": "Si_i(-3) + h⁺ → Si_i(-2)", "centre": "attractive", "energy_released_eV": {"HSE06": 4.92, "DD-r²SCAN": 5.53, "HISS": 5.55, "r²SCAN": 4.25}, "barrier_on_the_curves_eV": {"r²SCAN": "over 2.5"}, "Marcus's_barrier_eV": {"HSE06": 1.73, "DD-r²SCAN": 2.13, "HISS": 2.07}, "emitted_light_eV": {"HSE06": 3.53, "DD-r²SCAN": 4.05, "HISS": 4.09, "r²SCAN": 2.87}, "its_width_at_0_K_eV": {"r²SCAN": 0.4}}, "agreement_between_methods": {"the_level_lies": {"in the gap's upper half": "HSE06, DD-r²SCAN, HISS and r²SCAN"}, "the_electron's_capture_is": {"not inverted": "HSE06, DD-r²SCAN and HISS", "inverted": "r²SCAN"}, "the_hole's_capture_is": {"inverted": "HSE06, DD-r²SCAN, HISS and r²SCAN"}}, "atoms_in_HSE06": {"orbital_that_takes_the_carrier": "By Löwdin's projections at x = 1 and one k-point, which can make like atoms differ, it has 72% on Si1 (mostly p), and 1% on the half of the atoms that is furthest from the defect.", "bonds_and_near_distances_that_change_most_Å_from_-2_to_-3": ["Si2–Si1 2.306 → 3.133", "Si4–Si1 3.142 → 2.344", "N1–Si1 2.154 → 2.731", "Si3–Si1 2.585 → 2.344", "Si3–N3 1.733 → 1.936", "Si4–N4 1.741 → 1.936"], "columns": "atom | place at x = 0, in Å from the defect's middle | move to x = 1, in Å | moments at x = 0 and 1, in μB", "nearest_atoms": ["Si1 | 0.00 0.00 0.00 | 0.00 0.45 0.28 | 0.00 0.53", "N1 | 1.13 -1.79 0.39 | -0.03 -0.25 -0.11 | 0.00 0.01", "Si2 | 0.10 -1.97 -1.19 | 0.11 -0.34 0.01 | 0.00 0.02", "Si3 | 2.47 -0.68 0.31 | -0.35 0.15 -0.03 | 0.00 0.02", "N2 | -1.05 2.65 -1.16 | -0.12 0.12 -0.09 | 0.00 0.03", "Si4 | -0.20 3.12 0.29 | -0.01 -0.33 -0.01 | 0.00 0.02", "N3 | 3.85 -1.74 0.29 | -0.15 0.08 -0.01 | 0.00 0.00", "N4 | -0.01 4.85 0.28 | -0.01 -0.14 0.00 | 0.00 0.00"]}, "host_crystal": {"primitive_cell_Å": ["0.0000 0.0000 -2.9061", "3.8027 -6.5865 0.0000", "-7.6055 0.0000 0.0000"], "supercell_matrix": [[0, 2, 1], [0, 1, -1], [-4, -1, 0]], "nearest_image_Å": 13.2, "means_over_directions_in_r²SCAN": {"optical_permittivity": 4.02, "static_permittivity": 7.75, "mean_longitudinal_optical_phonon_meV": 130}, "masses_of_one_band_and_valley_in_HSE06": {"electron": {"density_of_states": 0.71, "harmonic_mean": 0.47}, "hole": {"density_of_states": 1.0, "harmonic_mean": 0.96}}}, "notes_on_the_results": {"notes_with_values_in_HSE06_unless_they_name_another_method": ["At the other charge's structure Si_i(-2) has a lower electronic state than the one whose values are given: by 0.09 eV in DD-r²SCAN (net spin 0 μB) and 0.09 eV in r²SCAN (net spin 0 μB).", "In HSE06, DD-r²SCAN and HISS the two states didn't keep one localised orbital and their own minima along the line, so there are no curves.", "In r²SCAN the carrier changes its orbital on the defect between the minima. The curves keep to one orbital, so barriers beyond that change are less sure.", "In r²SCAN a curve has a hump between the minima, so the straight line is a poor path, and its barriers, phonon energies and cross-sections may be far off."]}, "run_times": ["HSE06 relaxation and search for lower electronic states in our DFT code, 3 runs (169 atoms): 18 to 25 s each on one H200.", "HSE06 in our DFT code: both charges' relaxations, the points of both curves, and the searches for lower electronic states (169 atoms): 187 s on one H100.", "HSE06 relaxation of the perfect supercell, and band edges in the primitive cell, in our DFT code (168 atoms): 27 s on one H200.", "HSE06 electron–phonon couplings with the band edges in our DFT code (169 atoms): 100 s on one H100.", "DD-r²SCAN in our DFT code: both charges' relaxations, the points of both curves, and the searches for lower electronic states (169 atoms): 233 s on one H200.", "DD-r²SCAN relaxation of the perfect supercell, and band edges in the primitive cell, in our DFT code (168 atoms): 17 s on one H200.", "HISS in our DFT code: both charges' relaxations, the points of both curves, and the searches for lower electronic states (169 atoms): 208 s on one H200.", "HISS relaxation of the perfect supercell, and band edges in the primitive cell, in our DFT code (168 atoms): 37 s on one H200.", "r²SCAN in our DFT code: both charges' relaxations, the points of both curves, and the searches for lower electronic states (169 atoms): 1,078 s on 32 vCPUs (AMD EPYC).", "r²SCAN relaxation of the perfect supercell, and band edges in the primitive cell, in our DFT code (168 atoms): 12 s on 32 vCPUs (AMD EPYC)."]}